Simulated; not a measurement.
{"formula": "BaLaON", "space_group": "Pca2_1", "property": "large polarons", "method": {"name": "r²SCAN, by Fröhlich's model and Feynman's solution of it, from the band masses, the Born charges and the vibrations at Γ", "program": "dft", "known_error": "In our tests on six simple semiconductors and halides, the electrons' coupling lay within 20% of the value that follows from measurements in five (listed by Devreese, arXiv:cond-mat/0004497) and was half of it in CuCl (whose measured phonon we took from memory), and holes, edges of d or f bands and compounds of Pb, Bi or Po weren't tested."}, "notes": ["Masses are in electron masses, at the polar phonons' energy from each band edge, and α is the Fröhlich coupling. The model leaves out short-range forces, which can trap a carrier whatever its α.", "Here k is in the reciprocal vectors of the cell that is given.", "The remaining notes are on the crystal's structure and ground state.", "The gap in r²SCAN is typically 20 to 30% too narrow, by our tests."], "caution": "Some of these results are doubtful; see the notes after them.", "values": {"electron_frohlich_coupling": 1.48, "electron_polaron_binding_meV": 83, "electron_polaron_mass_m_e": 0.6, "hole_frohlich_coupling": 2.99, "hole_polaron_binding_meV": 171, "hole_polaron_mass_m_e": 3.5, "mean_longitudinal_polar_phonon_meV": 55}, "structure": {"cell": {"a": 7.524, "b": 8.709, "c": 5.713}, "sites": [["Ba", "4a", 0.084, 0.1315, 0], ["La", "4a", 0.0858, 0.6177, -0.0078], ["O", "4a", 0.068, 0.1403, 0.5288], ["N", "4a", 0.095, 0.6073, 0.5669]], "relaxed_in": "r²SCAN", "starting_structure": "a calculated one from the Open Quantum Materials Database"}, "ground_state": {"method": "r²SCAN", "program": "dft", "energy_above_hull_meV_per_atom": 52, "magnetic_order": "none"}, "notes_on_the_results": {"notes": ["ε∞ is 4.94 and ε₀ is 15.6, and 1/ε∞ − 1/ε₀, as a mean over directions, is 0.137. The longitudinal polar modes that screen most lie between 48 and 64 meV.", "Electrons, at Γ: the conductivity mass is 0.46, and α uses ⟨√m⟩² = 0.46. Summed over the polar modes, α is 1.48, and with a mean phonon of 55 meV the length √(ħ/2mω) is 12.3 Å. The polaron is bound by 82.7 meV, and its mass is 0.60.", "Holes, at the zone-boundary point k = (0, 0.5, 0): the conductivity mass is 1.8, and α uses ⟨√m⟩² = 1.9. Summed over the polar modes, α is 2.99, and with a mean phonon of 55 meV the length √(ħ/2mω) is 6.1 Å. The polaron is bound by 171 meV, and its mass is 3.5.", "With so narrow a calculated gap, ε∞ and a light band's mass can be far off, and the polarons' values with them."]}, "run_times": {"this_property": ["r²SCAN DFPT Γ-point phonons, permittivity and Born charges with their ground state (16 atoms, 60 k-points, further k-points of its own for the field's response): 1.8 min on 16 vCPUs (AMD EPYC).", "r²SCAN single point with band energies, 2 runs (16 atoms, 24 k-points, bands at 56 k-points): 17 to 19 s each on 16 vCPUs (AMD EPYC).", "Together these used 38 vCPU-minutes."]}}